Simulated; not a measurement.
{"formula": "Ba2SrZn", "space_group": "P4/mmm", "property": "optical response and colour of a metal", "method": {"name": "r²SCAN", "program": "dft", "known_error": "In our tests on 21 metals, its reflectance near 633 nm missed the measured one by 4 percentage points in the median, but by 19 to 28 in copper, TiN and AuAl₂, and in an earlier test by 38 in VN."}, "notes": ["The spectrum is that of independent particles, without local fields or spin–orbit coupling. The free electrons' damping isn't calculated, but taken as 0.1 eV. The transitions between bands are smeared by 0.1 eV, and their lifetimes, which would smooth peaks and dips, are left out.", "The remaining notes are on the crystal's structure and ground state.", "r²SCAN can give a metal moments that are too large, or that the real one lacks, and can choose the wrong order."], "caution": "Some of these results are doubtful; see the notes after them.", "structure": {"cell": {"a": 4.18, "c": 10.844}, "sites": [["Ba", "2g", 0, 0, 0.3245], ["Sr", "1c", 0.5, 0.5, 0], ["Zn", "1d", 0.5, 0.5, 0.5]], "relaxed_in": "r²SCAN", "starting_structure": "a calculated one from the Alexandria database"}, "values": {"unscreened_plasma_energy_of_free_electrons_eV": null, "reflectance_percent": null, "colour_CIELAB": null}, "ground_state": {"method": "r²SCAN", "program": "dft", "energy_above_hull_meV_per_atom": 9, "magnetic_order": "ferromagnetic", "kind_of_order_is_decided_in_this_method": false}, "notes_on_the_results": {"notes": ["The DFT code's run for the spectrum lost most of the crystal's weak moments, so these figures aren't those of its magnetic state. They aren't given as values.", "The free electrons' plasma energy is 2.97 eV. With the transitions between bands, the lowest plasmon lies at 7.32 eV, where the mean ε₁ rises through zero and ε₂, with the free electrons' part, is 0.63. By axis, the lowest plasmons are: 7.33 eV across c and 7.28 eV (a zero at 3.78 eV is too damped) along c.", "The transitions between bands give a mean ε₂ of 45 at 0.5 eV, 25 at 1 eV, 7.6 at 2 eV, 4.2 at 3 eV and 2.5 at 5 eV. Up to 8 eV, it has a local peak of 3.6 at 4.2 eV. It is already over 1 at 0.3 eV, the lowest energy that is looked at, so no onset is given. A clear window, in which it stays under 1 just above the plasmon, is looked for only where the plasmon lies under 5 eV.", "At 633 nm (1.96 eV) the mean ε is −7.9 + 8.5i, so that −ε₁/ε₂ is 0.93, and a flat surface reflects 64%, as a mean over polarisations. By axis it reflects 66% across c and 59% along c, a contrast of 7 points.", "It reflects 43% at 450 nm, 59% at 550 nm and 63% at 650 nm, with a dip to 43% at 456 nm. In daylight that is a lightness L* of 81, with a* = 1 (red is positive and green negative) and b* = 14 (yellow is positive and blue negative), for a chroma of 14.", "An opaque piece absorbs 40% of sunlight (AM1.5G), and a free film 10 nm thick, with its ε averaged over directions, would pass 53% of daylight.", "A sphere of it in water, far smaller than the wavelength, has a cross-section for absorption, in μm² for each μm³, of 47 from 400 to 700 nm and 8.1 from 700 to 1350 nm, as means over photon energy. Between 0.5 and 5 eV its most prominent peak is at 3.28 eV, where it is 94 and ε is −2.4 + 3.3i for the polarisation that absorbs most. The sphere's plasmon needs ε₁ near −3.5 and a small ε₂.", "From 800 to 2500 nm the transitions between bands give a mean ε₂ of 26. Within that range their ε₂ is 45 at 0.5 eV, 33 at 0.75 eV, 25 at 1 eV, 17 at 1.25 eV and 15 at 1.5 eV.", "From 3.79 eV to 4.23 eV, ε₁ is negative for one polarisation and positive for another, and that is the widest of several such stretches. But to count as hyperbolic it has to be larger in size than ε₂ in both, and no such range is 0.05 eV wide. Within that stretch it comes nearest at 4.11 eV, where ε is −0.95 + 3.2i across c and 1.2 + 4.2i along c.", "The remaining notes are on the crystal's structure and ground state.", "The magnetic order is undecided, since no order with opposed spins was tried."]}, "run_times": {"this_property": ["r²SCAN single point with independent-particle optics (4 atoms, 1,152 k-points, 65 empty bands, k·p interpolation between the k-points, spin-polarised): 16 min on 4 vCPUs (AMD EPYC)."]}}